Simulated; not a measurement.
{"property": "adsorption energy", "adsorbate": "AsH3", "adsorbate_name": "arsine", "adsorbate_formula": "H3As", "surface": "bare Ir(111)", "series": ["Adsorption of the hydrides of Ge, As, Se and Br on bare Ir(111), changing the element", "Adsorption of the hydrides of group 15 on bare Ir(111), changing the element", "Adsorption of the compounds MH3 on bare Ir(111), changing the central atom M", "Adsorption of AsH3 on the close-packed faces of bare metals, changing the metal"], "definition": "The energy of the slab with one adsorbate, less those of the relaxed clean slab and the free adsorbate, so that a negative one means binding. It has no zero-point, thermal or spin–orbit term.", "method": "Plane-wave PAW DFT, with a dipole correction and Gaussian smearing of 0.2 eV, extrapolated to none. r²SCAN+rVV10 relaxed the slabs at a cutoff of 570 eV with a shifted 2×2 mesh, and their energies are single points with a shifted 3×3 mesh. rev-vdW-DF2, vdW-DF2 and RPBE each relaxed the lowest structure and its references again, with no search of its own (so a looser form may be lower in it) and with the slab scaled to its own lattice, at 510 eV (570 for vdW-DF2). The free adsorbate is in a box, at Γ with 0.01 eV of smearing. The DFT code's cutoffs are the middle of a smooth edge, and its single points have its search for lower electronic states. The slab's runs have no spin.", "slab": "The slab was cut from the bulk crystal, with 4 atomic layers. The lowest 2 are held at the bulk's places. Its cell has 64 Ir, and one adsorbate on one side, which is 0.98 per nm².", "search": "The learned potential PET-MAD with D3 and another learned potential proposed poses from 208 starts and 48 further moves. DFT took a few steps in 10 trials, and went on to relax 4. The search was for the whole molecule, and didn't look for its reactions, whose products may lie much lower. Starts were put in contact, so a barrier may lie between the gas and a structure here.", "known_errors": "Against 16 measured energies of NH₃ and small organic molecules on Cu, Ag, Au and Pt, r²SCAN+rVV10 failed our check. It missed them by 0.22 eV on average (31% of their mean), always binding too strongly, and changes between like cases by 0.22 eV (42%). The other methods' errors in the energies were 11% in rev-vdW-DF2, 34% in vdW-DF2 and 55% in RPBE (4 cases). None of those adsorbates had As. Against the RPA on its own structures, on Cu, Ru, Mo and TiN, r²SCAN+rVV10 bound molecules more strongly by 0.42 eV on average (44%, in 38 cases), and atoms and radicals by 0.45 eV (12%, in 17). rev-vdW-DF2 did so by 21% and 13%. In 70 random cases, two searches that were at least as thorough as this one differed by over 0.05 eV in five (by up to 1.2 eV, or about 50%), and in a sixth only one of them found a minimum with the molecule whole. So a lower structure is missed in a few per cent or more. In 25 cases, 1.3 to 2 times the area moved the energy by 0.02 eV on average (1%), and 0.19 at most. On ten metallic faces two more held layers moved CO's and O's energies by 0.06 eV on average (2%), and by 0.13 at most. ", "adsorption_energy_eV": {"r²SCAN+rVV10": -1.6, "rev-vdW-DF2": -1.35}, "lower_product_from_another_start": {"about": "So in r²SCAN+rVV10 the whole adsorbate is at best metastable. The barrier to this wasn't calculated and may be high, and other products may lie lower.", "binding": "It is split into As (bonded to the surface's Ir) and 3 × H (bonded to the surface's Ir). Within the adsorbate 3 As–H bonds opened.", "energy_from_the_same_zero_eV": {"r²SCAN+rVV10": -4.06}}, "log10_of_the_desorption_rate_per_s": {"about": "Only an estimate, which takes the binding energy for the barrier. Its prefactor of 1e15 per second is assumed, and could be off by two or three powers of ten. Each 0.1 eV of error in the energy is about another, and r²SCAN+rVV10 mostly binds too strongly, so the true rate is probably higher, and may lie outside the range. A reaction may come first.", "150 °C": {"r²SCAN+rVV10": -4, "range_over_the_functionals": [-4, 6]}, "300 °C": {"r²SCAN+rVV10": 1, "range_over_the_functionals": [1, 8]}}, "in_r²SCAN+rVV10": {"geometry": {"about": "A bond here is a distance within 0.4 Å of the sum of two covalent radii, or 0.3 Å with H.", "binding": "Its As is bonded to 1 Ir of the surface.", "bonds_to_the_surface": {"adsorbate As (which had bonds to 3 H) to surface Ir": {"ang": [2.37], "bond_index_ICOBI": [0.58]}}, "height_of_its_lowest_As_over_the_outermost_Ir_ang": 2.48, "its_most_changed_bonds_free_and_adsorbed_ang": {"As–H": [[1.516, 1.504], [1.516, 1.504], [1.516, 1.505]]}, "angles_free_and_adsorbed_deg": {"at its bonded As": [[91.4, 91.4, 91.5], [99.9, 100.0, 100.1]]}, "largest_move_in_the_slab_but_for_H_ang": {"Ir": 0.11}, "shortest_distance_to_its_periodic_images_ang": 8.54}, "parts_of_the_energy_eV": {"straining_the_slab": 0.1, "straining_the_adsorbate": 0.13, "joining_the_two_in_those_shapes": -1.83}, "rVV10's_term_within_the_whole_eV": -0.29, "bader_charges_e": {"net_on_the_adsorbate's_atoms": 0.37, "at_its_closest_bonds_before_and_after": {"adsorbate As (which had bonds to 3 H)": [0.75, 0.98], "surface Ir": [-0.07, -0.14]}}, "dipole_of_the_free_adsorbate_debye": 0.24, "work_function_clean_and_covered_eV": [5.63, 4.71], "d_band_centre_of_the_clean_site_from_the_fermi_level_eV": {"Ir": -2.32}, "vibrations": {"about": "Harmonic and unscaled. The slab is fixed but for atoms bonded to the adsorbate (unless 6.5 or more times as heavy as their partner), so some modes are partly the slab's. The zero-point change is with all of it fixed. The adsorbed list has only modes with over 12% of their kinetic energy on the adsorbate. Modes against the surface are rough, and those under 100 cm⁻¹ aren't listed.", "free_per_cm": [2204, 2204, 2187, 1021, 1020, 929], "adsorbed_per_cm": [2235, 2231, 2218, 986, 985, 890, 496, 495, 240], "change_of_zero_point_energy_on_adsorption_eV": 0.08}, "structure": {"about": "In Å, from the slab's nearest atom, with z along the outward normal.", "cell_ang": [[10.844, 0.0, 0.0], [-5.422, 9.391, 0.0], [0.0, 0.0, 24.0]], "adsorbate": ["As -0.01 0.00 2.37", "H -0.04 -1.33 3.07", "H 1.16 0.64 3.07", "H -1.15 0.69 3.07"], "nearest_atoms_of_the_slab": ["Ir 0.00 0.00 0.00", "Ir -1.37 -2.36 -0.12", "Ir -1.37 2.38 -0.12", "Ir 2.74 0.00 -0.12", "Ir -2.74 0.00 -0.11", "Ir 1.37 -2.37 -0.12", "Ir 1.36 2.37 -0.12", "Ir 0.00 -4.70 -0.11", "Ir -4.07 2.35 -0.11", "Ir 4.07 2.35 -0.11"]}}, "as_the_other_functionals_relaxed_it": {"rev-vdW-DF2": {"lattice_longer_by_percent": 0.6, "bond_from_its_As_to_Ir_ang": 2.4}, "vdW-DF2": {"lattice_longer_by_percent": 4.0, "bond_from_its_As_to_Ir_ang": 2.47}, "RPBE": {"lattice_longer_by_percent": 1.4, "bond_from_its_As_to_Ir_ang": 2.41}}, "orbital_levels_from_the_vacuum_eV": {"about": "An empty level within 1.2 eV of the vacuum is left out.", "r²SCAN+rVV10": {"free_adsorbate": {"highest_filled": -7.06}}}, "runs_below": "They are those on the slab with its adsorbate, and any that ran out of memory. The references' had like inputs, and are left out with their warnings. The first steps were stopped after six on purpose, which the DFT code can call a failure.", "run_times": ["relaxations with a learned potential, and not DFT (68 atoms): 27 s on one shared H100.", "search for poses with the learned potential PET-MAD-S 1.6.0 and D3 (68 atoms): 959 s on 16 vCPUs (AMD EPYC).", "r²SCAN+rVV10 first steps from several poses in the DFT code, 3 runs (68 atoms): 345 to 1,209 s each on 8 vCPUs (AMD EPYC, Intel Xeon).", "r²SCAN+rVV10 relaxation (68 atoms): 259 s on 8 vCPUs (AMD EPYC).", "r²SCAN+rVV10 forces at displaced structures, for vibrations, in the DFT code (68 atoms): 1,610 s on 8 vCPUs (AMD EPYC).", "r²SCAN+rVV10 single point, 3 runs (68 atoms): 334 to 691 s each on 8 vCPUs (AMD EPYC, Intel Xeon).", "rev-vdW-DF2 relaxation, 2 runs (68 atoms): 90 to 158 s each on 8 vCPUs (AMD EPYC, Intel Xeon).", "rev-vdW-DF2 single point, 2 runs (68 atoms): 93 to 161 s each on 8 vCPUs (AMD EPYC, Intel Xeon).", "vdW-DF2 relaxation, 2 runs (68 atoms): 202 to 307 s each on 8 vCPUs (AMD EPYC).", "vdW-DF2 single point, 2 runs (68 atoms): 108 to 399 s each on 8 vCPUs (AMD EPYC, Intel Xeon).", "RPBE relaxation, 2 runs (68 atoms): 156 to 179 s each on 8 vCPUs (AMD EPYC, Intel Xeon).", "RPBE single point, 2 runs (68 atoms): 95 to 178 s each on 8 vCPUs (AMD EPYC, Intel Xeon)."]}